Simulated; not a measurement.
{"formula": "Y2In3PuTe6", "space_group": "C2/m", "property": "band gap", "method": {"name": "HSE06, without phonons or spin–orbit coupling", "program": "dft", "known_error": "We have no test on such magnets, and in our tests on four magnetic dioxides of actinides HSE06 missed the measured gap by 0.3 eV on average."}, "notes": ["Whether the gap is direct is judged in the zone of the magnetic cell, which is twice as large as the crystal's primitive cell and folds its bands.", "Spin–orbit coupling, which is left out, splits a partly filled f shell, and may change this gap markedly.", "The remaining notes are on the crystal's structure and ground state.", "A partly filled 5f shell has several states in r²SCAN, and a calculation can end in one that is up to 0.1 eV per atom above the lowest, with another gap and another ranking of the magnetic orders.", "r²SCAN+rVV10 can choose the wrong magnetic order, or give one to a crystal that really has none."], "caution": "The crystal's structure or ground state is in some doubt; see the notes after the results.", "values": {"band_gap_eV": 0.56, "gap_type": "indirect, but nearly direct", "least_direct_gap_eV": 0.57, "band_gap_with_spin_orbit_eV": null}, "structure": {"cell": {"a": 7.661, "b": 13.212, "c": 8.368, "beta": 107.65}, "sites": [["Y", "4g", 0, 0.1669, 0], ["In", "2c", 0, 0, 0.5], ["In", "4h", 0, 0.3339, 0.5], ["Pu", "2b", 0, 0.5, 0], ["Te", "4i", 0.2347, 0, 0.2222], ["Te", "8j", 0.2443, 0.3307, 0.2238]], "relaxed_in": "r²SCAN+rVV10", "starting_structure": "a calculated one from the Alexandria database"}, "ground_state": {"method": "r²SCAN+rVV10", "program": "dft", "energy_above_hull_meV_per_atom": 32, "band_gap_eV": 0.23, "band_gap_with_spin_orbit_eV": 0.22, "magnetic_order": "antiferromagnetic"}, "notes_on_the_results": {"notes": ["HSE06 with spin–orbit coupling isn't set up here for magnets. The change that the coupling makes in r²SCAN+rVV10 would leave a gap of 0.54 eV, but what it does to this partly filled shell there needn't hold in HSE06.", "The remaining notes are on the crystal's structure and ground state.", "The ground state's moments on plutonium are the spins alone, without the orbital moments that spin–orbit coupling brings. The real moments on plutonium, and their order, may be quite different, or they may vanish.", "The ground state's band edges weren't searched for again with spin–orbit coupling, so its gap with that may be too wide."]}, "run_times": {"this_property": ["HSE06 single point with band energies, 3 runs (24 atoms, 8 k-points, spin-polarised): from 19 min (bands at 4 k-points) to 27 min (bands at 5 k-points) on 32 vCPUs (Intel Xeon), summing to 67 min.", "PBEsol+U single point, 2 runs (24 atoms, 4 k-points, spin-polarised): 30 s to 6.9 min each on 4 vCPUs (Intel Xeon).", "PBEsol+U search for the lowest filling of the orbitals (24 atoms, 4 k-points, spin-polarised, light settings): 6.7 min on 4 vCPUs (Intel Xeon).", "Together these used 37 vCPU-hours."]}}